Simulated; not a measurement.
{"material": "amorphous Hf₄₇Si₃₁Sr₁₆Al₆ oxide", "family": "amorphous high-κ oxides", "design": {"base": "Hf", "second": "Al", "second_percent": 6, "third": "Sr", "third_percent": 16, "fourth": "Si", "fourth_percent": 31, "nitrogen": 0}, "nominal_atomic_percent": {"Al": 2.14, "Hf": 16.73, "O": 64.41, "Si": 11.03, "Sr": 5.69}, "method": "The learned potential PET-MAD-S 1.6 cooled 6 melts of about 99 atoms (starting temperature 4300 to 4500 K) at 95 to 99 K/ps, with its pressure corrected to DFT's, to 45% of their starting temperature, and then to 300 K in a few ps. r²SCAN+rVV10 then relaxed each glass's atoms and volume at 0 K. Springs kept the hot anions from pairing. So fast a quench leaves more disorder than a real glass has, and the composition may really crystallise or unmix. VASP then calculated the cells in r²SCAN+rVV10 at one k-point, without spin. A cell counts as relaxed if no force is over 0.15 eV/Å. A learned potential proposes how the ions follow a strain or a field, and directions in which it slides are pinned. That can leave one cell's modulus a fifth too high. The moduli are Voigt's averages, an upper bound. Neighbours are counted within 1.32 times the cation's usual distance to its three nearest anions, and their means are over the cations. The mean bond length averages each kind of bond's median. The formation energy is from the elements' crystals and molecules, whose runs had their own cutoff and k-meshes, with no correction. The electrons' responses are plain r²SCAN's. The spectrum is of independent electrons on a finer mesh, with the empty bands raised by HSE06's shift. Tauc's line is fitted where α is 30,000 to 200,000 per cm, and no gap is given where it ends well below the cells' lowest transitions. The index is at 633 nm, from ε∞ in a finite field, with that spectrum's dispersion.", "check_against_measurements": {"summary": "Against measurements on dense films and bulk glasses of oxides and oxynitrides, this method's mean error, and its root-mean-square error in a change, were: density 1% low and 5% (45 cases); Young's modulus 18% low and 21% (29 cases); index 1% high and 3% (34 cases); dielectric constant κ 3% low and 37% (76 cases); Tauc gap 13% low and 23% (31 cases, and 1 with no value). Over amorphous materials of all sorts, they were 1% high and 2% for 50 bond lengths, and 1% high and 13% for 53 coordination numbers. No formation energy or thermal conductivity was compared.", "properties": {"density": {"bar": "met", "least_change_taken_as_resolved": "12%"}, "Young's modulus": {"bar": "missed, with an error in a change of 21% (23% among films), against a bar of 11% and 64% for predicting no change", "least_change_taken_as_resolved": "26%"}, "refractive index": {"bar": "missed, with an error in a change of 4.1% among films, against a bar of 3.5% and 19% for predicting no change", "least_change_taken_as_resolved": "7%"}, "dielectric constant κ": {"bar": "missed, with an error in a change of 37% (45% among films), against a bar of 15% and 90% for predicting no change", "least_change_taken_as_resolved": "57%"}, "Tauc gap": {"bar": "missed, with an error in a change of 23%, against a bar of 9% and 39% for predicting no change", "least_change_taken_as_resolved": "26%"}, "mean bond length": {"bar": "missed, with an error in a change of 2.7% among films, against a bar of 2% and 22% for predicting no change", "least_change_taken_as_resolved": "4%"}, "mean coordination number": {"bar": "missed, with an error in a change of 13% (15% among films), against a bar of 10% and 69% for predicting no change", "least_change_taken_as_resolved": "17%"}}}, "density_g_per_cm3": {"mean": 5.903, "standard_error": 0.06, "cells": 6}, "youngs_modulus_gpa": {"mean": 95.577, "standard_error": 4.066, "cells": 6}, "refractive_index": {"mean": 1.801, "standard_error": 0.01, "cells": 4}, "static_dielectric_constant": {"mean": 11.863, "standard_error": 0.437, "cells": 4}, "tauc_gap_ev": {"mean": 5.864, "standard_error": 0.096, "cells": 4}, "mean_coordination": {"mean": 5.561, "standard_error": 0.061, "cells": 6}, "mean_bond_length_angstrom": {"mean": 2.087, "standard_error": 0.008, "cells": 6}, "formation_energy_ev_per_atom": {"mean": -3.416, "standard_error": 0.007, "cells": 6}, "reuss_lower_bound_on_youngs_modulus_gpa": 85.368, "neighbours": {"Al": {"O": {"number": 4.417, "median_distance_angstrom": 1.782}}, "Hf": {"O": {"number": 6.03, "median_distance_angstrom": 2.085}}, "O": {"Al": {"number": 0.138, "median_distance_angstrom": 1.782}, "Hf": {"number": 1.57, "median_distance_angstrom": 2.085}, "Si": {"number": 0.69, "median_distance_angstrom": 1.628}, "Sr": {"number": 0.672, "median_distance_angstrom": 2.626}}, "Si": {"O": {"number": 4.015, "median_distance_angstrom": 1.628}}, "Sr": {"O": {"number": 7.588, "median_distance_angstrom": 2.626}}}, "spectrum": {"note": "Near and below the gap it includes the defect states that so fast a quench leaves.", "photon_energy_ev": [4.9, 5.4, 5.9, 6.4, 6.9, 7.4, 7.9, 8.4, 8.9], "epsilon_2": [0.001, 0.006, 0.067, 0.238, 0.863, 1.776, 2.664, 3.22, 3.374]}, "notes_on_the_results": {"remarks": ["HSE06's highest filled and lowest empty levels at Γ, which may be a defect's, lie 5.81, 5.00, 5.33, 5.70 eV apart in the cells. It puts the six levels on each side of the gap 1.13 eV further apart, on average, than r²SCAN does.", "Tauc's line is fitted to the cells' mean r²SCAN spectrum of independent electrons, raised by that much, where α is 30,000 to 200,000 cm⁻¹. α first reaches 10,000 cm⁻¹ at 5.95 eV and 100,000 cm⁻¹ at 6.80 eV.", "The cells' own indices are 1.809, 1.824, 1.784, 1.786, and those cells' mean density is 5.913 g/cm³."]}, "run_times": ["melt and quench on the learned potential PET-MAD-S 1.6 (with VASP's single points, to correct its pressure), 6 runs (96 to 101 atoms): 4,798 to 8,527 s each on 4 vCPUs (AMD EPYC, Intel Xeon).", "r²SCAN+rVV10 relaxation in VASP, 6 runs (96 to 101 atoms): 364 to 1,098 s each on 16 vCPUs (AMD EPYC, Intel Xeon).", "r²SCAN response to a field in VASP, 4 runs (98 to 101 atoms): 1,013 to 2,589 s each on 16 vCPUs (AMD EPYC, Intel Xeon).", "r²SCAN+rVV10 force constants in VASP, 4 runs (98 to 101 atoms): 713 to 1,023 s each on 16 vCPUs (AMD EPYC, Intel Xeon).", "r²SCAN+rVV10 elastic constants in VASP, 6 runs (96 to 101 atoms): 932 to 1,690 s each on 16 vCPUs (AMD EPYC, Intel Xeon).", "HSE06 levels in VASP, 4 runs (98 to 101 atoms): 258 to 290 s each on 16 vCPUs (AMD EPYC, Intel Xeon).", "r²SCAN optical spectrum in VASP, 4 runs (98 to 101 atoms): 534 to 1,189 s each on 16 vCPUs (AMD EPYC)."]}